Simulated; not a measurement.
{"series": "Ions by the loss of Cl from WCl₆₋ₙ(OiPr)ₙ, in the gas", "what_changes": "the number of Cl ligands that OiPr replaces, n", "about": "These values are gathered from the members' own records, and the series may have further members that aren't given here. A pair of members is compared in the methods that have both. The methods disagree on it if two put it in opposite orders, each by more than any stated margin, and it's otherwise too close to tell if one is within that margin. Signs are counted likewise. A percentage is null where the mean size is within the margin. Agreement between methods doesn't show that they're right.", "quantities": [{"quantity": "the threshold at 0 K of dissociative attachment, with the electron on what is lost, in eV", "methods_and_checks": ["A threshold is the least energy that an electron has to bring for the parts at rest, with no barrier or resonance calculated, and a negative one means that the step gives out energy. Single points in PySCF, in a triple-zeta basis with diffuse functions (quadruple zeta for CCSD(T)), on ωB97X-D3(BJ) structures, with a shared spin–orbit shift and, unless the value is vertical, zero-point energy. A member may never have been made. Each ion has the lowest form that any start reached. Other isomers weren't searched for, and may lie lower. Thresholds of attachment aren't checked against measurements."], "members": [{"member": "e⁻ + WCl6 → WCl5 + Cl⁻", "ωB97M-V": -1.73, "PBE0-D3(BJ)": -1.34, "r²SCAN-D4": -1.11, "B2GP-PLYP-D3(BJ)": -1.2, "CCSD(T)": -1.46}, {"member": "e⁻ + WCl5(OiPr) → WCl4(OiPr) + Cl⁻", "note": "ωB97M-V lies 0.37 eV outside the other functionals' range for this value, so the main value is unsure. In smaller compounds of transition metals where it did so, CCSD(T) usually lay towards the others.", "ωB97M-V": -1.53, "PBE0-D3(BJ)": -1.16, "r²SCAN-D4": -0.93, "B2GP-PLYP-D3(BJ)": -1.0}, {"member": "e⁻ + WCl4(OiPr)2 → WCl3(OiPr)2 + Cl⁻", "note": "ωB97M-V lies 0.32 eV outside the other functionals' range for this value, so the main value is unsure. In smaller compounds of transition metals where it did so, CCSD(T) usually lay towards the others.", "ωB97M-V": -1.2, "PBE0-D3(BJ)": -0.88, "r²SCAN-D4": -0.64, "B2GP-PLYP-D3(BJ)": -0.68}], "agreement": {"margin": 0.05, "all methods": {"on_each_member's_sign": {"agree": 3, "disagree": 0}, "on_each_pair's_order": {"agree": 3, "disagree": 0}}, "PBE0-D3(BJ) against ωB97M-V": {"on_each_member's_sign": {"agree": 3, "disagree": 0}, "on_each_pair's_order": {"agree": 3, "disagree": 0}, "mean_difference": 0.36, "mean_absolute_difference_as_percent_of_the_mean_size": 24.2, "mean_absolute_difference_in_changes_between_members_as_percent_of_their_mean_size": 13.2}, "r²SCAN-D4 against ωB97M-V": {"on_each_member's_sign": {"agree": 3, "disagree": 0}, "on_each_pair's_order": {"agree": 3, "disagree": 0}, "mean_difference": 0.593, "mean_absolute_difference_as_percent_of_the_mean_size": 39.9, "mean_absolute_difference_in_changes_between_members_as_percent_of_their_mean_size": 11.3}, "B2GP-PLYP-D3(BJ) against ωB97M-V": {"on_each_member's_sign": {"agree": 3, "disagree": 0}, "on_each_pair's_order": {"agree": 3, "disagree": 0}, "mean_difference": 0.527, "mean_absolute_difference_as_percent_of_the_mean_size": 35.4, "mean_absolute_difference_in_changes_between_members_as_percent_of_their_mean_size": 1.9}}}, {"quantity": "the threshold at 0 K of dissociative ionisation, in eV", "methods_and_checks": ["A threshold is the least energy that an electron has to bring for the parts at rest, with no barrier or resonance calculated, and a negative one means that the step gives out energy. Single points in PySCF, in a triple-zeta basis with diffuse functions (quadruple zeta for CCSD(T)), on ωB97X-D3(BJ) structures, with a shared spin–orbit shift and, unless the value is vertical, zero-point energy. A member may never have been made. Each ion has the lowest form that any start reached. Other isomers weren't searched for, and may lie lower. The check that follows covers only the members that are marked as within it. On 16 measured thresholds of dissociative ionisation (of halomethanes, three hydrides and three carbonyls), ωB97M-V is off by a mean of 0.25 eV (2.1%), which passes the limit of 3% that was set beforehand, as do its trends."], "members": [{"member": "e⁻ + WCl6 → WCl5⁺ + Cl + 2 e⁻", "ωB97M-V": 10.68, "PBE0-D3(BJ)": 10.72, "r²SCAN-D4": 10.79, "B2GP-PLYP-D3(BJ)": 10.71, "CCSD(T)": 10.68}, {"member": "e⁻ + WCl5(OiPr) → WCl4(OiPr)⁺ + Cl + 2 e⁻", "ωB97M-V": 10.14, "PBE0-D3(BJ)": 10.13, "r²SCAN-D4": 10.19, "B2GP-PLYP-D3(BJ)": 10.12}, {"member": "e⁻ + WCl4(OiPr)2 → WCl3(OiPr)2⁺ + Cl + 2 e⁻", "ωB97M-V": 9.76, "PBE0-D3(BJ)": 9.71, "r²SCAN-D4": 9.78, "B2GP-PLYP-D3(BJ)": 9.71}], "agreement": {"margin": 0.05, "all methods": {"on_each_member's_sign": {"agree": 3, "disagree": 0}, "on_each_pair's_order": {"agree": 3, "disagree": 0}}, "PBE0-D3(BJ) against ωB97M-V": {"on_each_member's_sign": {"agree": 3, "disagree": 0}, "on_each_pair's_order": {"agree": 3, "disagree": 0}, "mean_difference": -0.00667, "mean_absolute_difference_as_percent_of_the_mean_size": 0.3, "mean_absolute_difference_in_changes_between_members_as_percent_of_their_mean_size": 9.8}, "r²SCAN-D4 against ωB97M-V": {"on_each_member's_sign": {"agree": 3, "disagree": 0}, "on_each_pair's_order": {"agree": 3, "disagree": 0}, "mean_difference": 0.06, "mean_absolute_difference_as_percent_of_the_mean_size": 0.6, "mean_absolute_difference_in_changes_between_members_as_percent_of_their_mean_size": 9.8}, "B2GP-PLYP-D3(BJ) against ωB97M-V": {"on_each_member's_sign": {"agree": 3, "disagree": 0}, "on_each_pair's_order": {"agree": 3, "disagree": 0}, "mean_difference": -0.0133, "mean_absolute_difference_as_percent_of_the_mean_size": 0.3, "mean_absolute_difference_in_changes_between_members_as_percent_of_their_mean_size": 8.7}}}, {"quantity": "the threshold at 0 K of dissociative attachment, with the electron on what remains, in eV", "methods_and_checks": ["A threshold is the least energy that an electron has to bring for the parts at rest, with no barrier or resonance calculated, and a negative one means that the step gives out energy. Single points in PySCF, in a triple-zeta basis with diffuse functions (quadruple zeta for CCSD(T)), on ωB97X-D3(BJ) structures, with a shared spin–orbit shift and, unless the value is vertical, zero-point energy. A member may never have been made. Each ion has the lowest form that any start reached. Other isomers weren't searched for, and may lie lower. Thresholds of attachment aren't checked against measurements."], "members": [{"member": "e⁻ + WCl6 → WCl5⁻ + Cl", "note": "CCSD(T) is unsure, since its triples move it by 0.90 eV for this value.", "ωB97M-V": -1.72, "PBE0-D3(BJ)": -1.12, "r²SCAN-D4": -0.67, "B2GP-PLYP-D3(BJ)": -0.96, "CCSD(T)": -1.39}, {"member": "e⁻ + WCl5(OiPr) → WCl4(OiPr)⁻ + Cl", "note": "ωB97M-V lies 0.54 eV outside the other functionals' range for this value, so the main value is unsure. In smaller compounds of transition metals where it did so, CCSD(T) usually lay towards the others.", "ωB97M-V": -0.87, "PBE0-D3(BJ)": -0.33, "r²SCAN-D4": 0.1, "B2GP-PLYP-D3(BJ)": -0.12}, {"member": "e⁻ + WCl4(OiPr)2 → WCl3(OiPr)2⁻ + Cl", "note": "ωB97M-V lies 0.50 eV outside the other functionals' range for this value, so the main value is unsure. In smaller compounds of transition metals where it did so, CCSD(T) usually lay towards the others.", "ωB97M-V": -0.02, "PBE0-D3(BJ)": 0.48, "r²SCAN-D4": 0.92, "B2GP-PLYP-D3(BJ)": 0.72}], "agreement": {"margin": 0.05, "all methods": {"on_each_member's_sign": {"agree": 1, "disagree": 1, "too_close_to_tell": 1}, "on_each_pair's_order": {"agree": 3, "disagree": 0}}, "PBE0-D3(BJ) against ωB97M-V": {"on_each_member's_sign": {"agree": 2, "disagree": 0, "too_close_to_tell": 1}, "on_each_pair's_order": {"agree": 3, "disagree": 0}, "mean_difference": 0.547, "mean_absolute_difference_as_percent_of_the_mean_size": 62.8, "mean_absolute_difference_in_changes_between_members_as_percent_of_their_mean_size": 5.9}, "r²SCAN-D4 against ωB97M-V": {"on_each_member's_sign": {"agree": 1, "disagree": 1, "too_close_to_tell": 1}, "on_each_pair's_order": {"agree": 3, "disagree": 0}, "mean_difference": 0.987, "mean_absolute_difference_as_percent_of_the_mean_size": 113.4, "mean_absolute_difference_in_changes_between_members_as_percent_of_their_mean_size": 6.5}, "B2GP-PLYP-D3(BJ) against ωB97M-V": {"on_each_member's_sign": {"agree": 2, "disagree": 0, "too_close_to_tell": 1}, "on_each_pair's_order": {"agree": 3, "disagree": 0}, "mean_difference": 0.75, "mean_absolute_difference_as_percent_of_the_mean_size": 86.2, "mean_absolute_difference_in_changes_between_members_as_percent_of_their_mean_size": 1.2}}}]}